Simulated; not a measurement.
{"formula": "Cs2TiTe2Se", "space_group": "P-1", "property": "electric field gradients and quadrupole couplings", "method": {"name": "r²SCAN+rVV10", "program": "dft", "known_error": "In our tests on 74 crystals, 83 quadrupole couplings of various elements lay typically 10% from the measured ones, and within 25% four times in five, though small ones can be far off."}, "notes": ["The gradients are for atoms at rest. Vzz is the tensor's principal value of largest size. A coupling is the size of eQVzz/h, for the isotope's tabulated quadrupole moment Q (Stone, IAEA, INDC(NDS)-0833, 2021). A site's number counts its element's sites in the structure's order.", "Spin–orbit coupling is left out, which can move the gradients at and beside Te. In our tests it moved some heavy elements' by next to nothing, and Bi's in Bi₂Se₃ by over half.", "The remaining notes are on the crystal's structure and ground state.", "Without spin–orbit coupling, a narrow gap in r²SCAN+rVV10 of a compound of Sb, Te, Hg or Tl can be too wide as well as too narrow."], "caution": "Some of these results are doubtful; see the notes after them.", "structure": {"cell": {"a": 7.713, "b": 8.193, "c": 9.503, "alpha": 73.83, "beta": 70.59, "gamma": 68.42}, "sites": [["Cs", "2i", 0.0808, 0.1799, 0.1589], ["Cs", "2i", 0.3639, 0.5473, 0.3166], ["Ti", "2i", 0.3772, 0.0477, 0.6699], ["Te", "2i", 0.1485, 0.3527, 0.7282], ["Te", "2i", 0.3931, 0.8214, 0.9145], ["Se", "2i", 0.3048, 0.9328, 0.4894]], "relaxed_in": "r²SCAN+rVV10", "starting_structure": "a guess, made by putting other elements into another crystal's structure, and relaxing or resizing it with learned potentials"}, "values": {"sites": {"Cs1": {"Vzz_1e21_V_per_m2": 3.9, "asymmetry": 0.34, "isotope": "133Cs", "quadrupole_coupling_size_MHz": 0.324, "highest_NQR_line_MHz": 0.069}, "Cs2": {"Vzz_1e21_V_per_m2": -3.1, "asymmetry": 0.63, "isotope": "133Cs", "quadrupole_coupling_size_MHz": 0.257, "highest_NQR_line_MHz": 0.053}, "Ti": {"Vzz_1e21_V_per_m2": 3.82, "asymmetry": 0.09, "Vzz_axis": "at 43° to its shortest bond (to Se)", "isotope": "49Ti", "quadrupole_coupling_size_MHz": 22.8, "highest_NQR_line_MHz": 4.89}, "Te1": {"Vzz_1e21_V_per_m2": 6.85, "asymmetry": 0.51}, "Te2": {"Vzz_1e21_V_per_m2": 6.7, "asymmetry": 0.4}, "Se": {"Vzz_1e21_V_per_m2": 3.0, "asymmetry": 0.91}}}, "ground_state": {"method": "r²SCAN+rVV10", "program": "dft", "energy_above_hull_meV_per_atom": 32, "magnetic_order": "none"}, "notes_on_the_results": {"notes": ["Where the asymmetry is near 1, Vzz's sign and axis say little."]}, "run_times": {"this_property": ["r²SCAN+rVV10 single point with electric field gradients (12 atoms, 80 k-points): 14 s on 16 vCPUs (AMD EPYC)."]}}